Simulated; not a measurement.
{"formula": "C8H9ClN4O", "space_group": "P-1", "property": "effective masses", "method": {"name": "r²SCAN+rVV10 without spin–orbit coupling or phonons, as the bare bands' conductivity masses, averaged over each edge's carriers at 300 K", "program": "The DFT code and BoltzTraP2 26.3.1"}, "notes": ["A carrier's mass is the harmonic mean over directions.", "The distance to the next band is the least at one k-point, among the states within 0.1 eV of the edge.", "Coordinates of k are in the reciprocal axes of the conventional cell.", "The remaining notes are on the crystal's structure and ground state.", "In a crystal of molecules, the gap in r²SCAN+rVV10 was typically 35 to 45% narrower than by G₀W₀ in our tests."], "caution": "Some of these results are doubtful; see the notes after them.", "values": {"electron_mass_mₑ": 2.6, "electron_masses_by_direction_mₑ": {"at 12° from [111]": 1.5, "at 14° from the normal to the ac plane": 3.1, "at 24° from [10−1]": 6.2}, "electron_density_of_states_mass_mₑ": 3.0, "effective_density_of_conduction_states_at_300_K_per_cm3": 1.3e+20, "conduction_bottom_at": "zone-boundary point k = (0.5, 0.5, 0.5)", "distance_to_the_next_conduction_band_eV": 0.19, "hole_mass_mₑ": 7.9, "hole_masses_by_direction_mₑ": {"at 12° from [011]": 4.3, "along [01−1]": 8.6, "at 7° from the normal to the bc plane": 34}, "hole_density_of_states_mass_mₑ": 7.1, "effective_density_of_valence_states_at_300_K_per_cm3": 4.8e+20, "valence_top_at": "zone-boundary point k = (0.5, 0.5, 0.5)", "distance_to_the_next_valence_band_eV": 0.08}, "structure": {"cell": {"a": 6.623, "b": 8.138, "c": 9.412, "alpha": 64.15, "beta": 84.61, "gamma": 73}, "sites": [["C", "2i", 0.0273, 0.1664, 0.0855], ["C", "2i", 0.0569, 0.361, 0.2011], ["C", "2i", 0.0694, 0.7256, 0.8326], ["C", "2i", 0.1824, 0.5268, 0.2758], ["C", "2i", 0.2372, 0.1499, 0.0412], ["C", "2i", 0.2678, 0.3451, 0.1611], ["C", "2i", 0.3236, 0.7105, 0.3634], ["C", "2i", 0.3619, 0.2378, 0.079], ["H", "2i", 0.0145, 0.7082, 0.3725], ["H", "2i", 0.0641, 0.9068, 0.943], ["H", "2i", 0.1253, 0.8734, 0.4579], ["H", "2i", 0.2319, 0.7122, 0.798], ["H", "2i", 0.3043, 0.0678, 0.9745], ["H", "2i", 0.3874, 0.8828, 0.447], ["H", "2i", 0.3729, 0.287, 0.6714], ["H", "2i", 0.4605, 0.429, 0.7406], ["H", "2i", 0.4756, 0.7742, 0.9553], ["O", "2i", 0.002, 0.4801, 0.2756], ["N", "2i", 0.165, 0.6465, 0.3441], ["N", "2i", 0.2783, 0.8225, 0.437], ["N", "2i", 0.3439, 0.4544, 0.2113], ["N", "2i", 0.4859, 0.3413, 0.6863], ["Cl", "2i", 0.2485, 0.1156, 0.5935]], "relaxed_in": "r²SCAN+rVV10", "starting_structure": "a measured one from the Crystallography Open Database"}, "ground_state": {"method": "r²SCAN+rVV10", "program": "dft", "energy_above_hull_meV_per_atom": 168, "magnetic_order": "none"}, "notes_on_the_results": {"on_the_method": {"known_error": "We have no test on crystals of molecules or on bands as narrow as its holes', whose masses depend strongly on the functional, and whose real carriers often hop as small polarons."}}, "run_times": {"this_property": ["r²SCAN+rVV10 single point with band energies, 5 runs (46 atoms, 36 k-points): from 16 s (bands at 71 k-points) to 29 s (bands at 320 k-points) on 16 vCPUs (AMD EPYC), summing to 2.0 min.", "BoltzTraP2, band interpolation and Boltzmann transport (46 atoms, 4 bands, 538 irreducible k-points): 6 s on 4 vCPUs (Intel Xeon).", "Together these used 32 vCPU-minutes."]}}